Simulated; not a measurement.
{"what": "The passage of one Mn atom through monolayer 1H-NbS₂ with two S vacancies, one in each face and as close as they can be.", "series": ["Metals through monolayer 1H-NbS₂ with two S vacancies, one in each face and as close as they can be (the metal changes)", "Mn through openings in monolayer 1H-NbS₂ (the opening changes)", "Mn through sheets with two chalcogen vacancies, one in each face and as close as they can be (the sheet changes)"], "method": "Plane-wave PAW DFT in our DFT code, with a smooth cutoff about 480 eV, Gaussian smearing of 0.1 eV, a dipole correction and a search for lower electronic states at each minimum and top. Structures, and every value that names no other method, are from rev-vdW-DF2 on a shifted 2×2 k-mesh, at its own lattice constant. The values of r²SCAN+rVV10, RPBE are single points at those structures, and not their own minima or saddles. RPBE has no dispersion. In our tests r²SCAN+rVV10 made cells of this sheet magnetic with no guest, which is probably false and makes that method's values noisy. Each value under energies includes the change that rev-vdW-DF2 gave on a shifted 4×4 k-mesh. The periodic cell is neutral, with one guest, and the sheet free-standing, with no substrate, metal film or field. Energies are static, with no zero-point or thermal terms, and with collinear spin and no spin–orbit coupling.", "search": "The learned potential PET-MAD-S 1.6 proposed the structures: it dropped the atom on up to ten spots of each face (or of one, where they're alike) and put it at 16 random places in the sheet, all within 2.5 Å of the defect's middle, and relaxed 14 ways through, of which 3 had their minima relaxed in DFT. The minima and tops given here were then relaxed in rev-vdW-DF2, with every atom free and the cell fixed, the tops by a climbing elastic band. The atom was also dropped into the widest channel, and straight over the potential's best landing, in rev-vdW-DF2 itself. The path is the lowest over all those hops, which may be joined through copies by symmetry. Hops that looked far lower than the highest weren't climbed. No path was tried on which the atom stays behind in place of one of the sheet's, so a lower route may exist.", "lab_check": "The barriers are unchecked, as we found no measured one for a metal's passage through a known opening. Against related measurements, mostly on supported sheets or bulk crystals, r²SCAN+rVV10 missed two of our marks. Taking a top under the free atom's energy plus 0.3 eV as passable, it gave 4 of 5 reported outcomes (3 of them inferred with DFT's help), but not the only one that was blocked, Au at bilayer silica. For K on graphene it gave a binding 46% (0.46 eV) stronger, and a height just over 7% lower, than those on graphite, against marks of 25% and 7%. It met our marks on 6 bond lengths in graphene's holes (1.2% off on average; 4 are EXAFS fits of N-doped carbon powders) and on adatoms' sites and magnetism (5 of 6 right, but not Co's site).", "known_errors": "The search can miss a lower path or minimum. A second one, with other random starts and twice the effort, moved 5 of 58 random cases' barriers by over 0.1 eV: one down by 0.4 eV (53%), and four up by 8 to 14%. Another learned potential led DFT to a barrier over 0.1 eV lower in 2 of 27 (by 4 to 5%), and to such a deeper minimum in 1 of 28 (by 7% of its binding). Cells about twice as large moved 10 barriers by 0.05 eV on average (1.5% of their mean, but 45% of the smallest), and their binding energies by up to 7%, though the cases that depend most on the k-mesh weren't among them. In 4 cases VASP, on the same structures, differed by up to 0.02 eV in the barrier (at most 8%) and up to 0.13 eV in the binding energy (29% of that one).", "definitions": "A minimum counts if the guest has pulled none of the sheet's atoms from its place and lies within 3.3 Å of the defect's axis, or else only where no other was found. A landing is the lowest such one that an atom dropped from that side relaxed into, which can lie within the sheet, or at which the proposed paths stopped at over 2.1 Å from the middle on that side, if the way from there has the same top. A barrier is the path's top over that landing, so it leaves out the energy to get away again afterwards. The binding energy is the free atom's and the empty sheet's, less that of the deepest minimum that counts, which needn't lie on the path. A height is over the sheet's middle plane, as that lies about the atom. The solid metal is Mn started in its antiferromagnetic γ form, which in r²SCAN+rVV10 slides to bcc.", "empty_sheet": {"cell": "Nb16S30", "unstrained_lattice_constant_A": 3.332, "faces_are_alike": true, "widest_straight_channel_radius_to_the_nuclei_A": 1.89, "cell_moment_muB": {"rev-vdW-DF2": 0.0, "r²SCAN+rVV10": 1.86, "RPBE": 0.6}, "work_function_of_the_upper_face_eV": 6.1, "about": "This is the lowest form that was found from starts near the plain cut. One whose atoms have hopped to other sites could be lower.", "largest_move_as_the_opening_relaxed_A": 0.08}, "free_atom_moment_muB": {"rev-vdW-DF2": 5.0, "r²SCAN+rVV10": 5.0, "RPBE": 5.0}, "outcome": "In rev-vdW-DF2 the cell's moment is 4 μB at the upper landing and 2 at the top, so the barrier assumes that the spin changes freely on the way.", "energies": {"barrier_from_above_eV": {"rev-vdW-DF2": 1.8, "r²SCAN+rVV10": 2.65, "RPBE": 2.17}, "binding_energy_eV": {"rev-vdW-DF2": 3.56, "r²SCAN+rVV10": 3.69, "RPBE": 3.02}, "top_over_the_free_atom_eV": {"rev-vdW-DF2": -1.76, "r²SCAN+rVV10": -1.03, "RPBE": -0.85}, "deepest_minimum_over_the_solid_metal_eV": {"rev-vdW-DF2": 0.38}, "top_over_the_solid_metal_eV": {"rev-vdW-DF2": 2.18}, "deepest_minimum_over_an_adatom_on_the_perfect_sheet_eV": {"rev-vdW-DF2": 0.45, "r²SCAN+rVV10": 0.03, "RPBE": 0.37}, "top_over_an_adatom_on_the_perfect_sheet_eV": {"rev-vdW-DF2": 2.25, "r²SCAN+rVV10": 2.68, "RPBE": 2.54}}, "agreement": {"barrier_from_above": "The 3 functionals span 0.85 eV (47% of rev-vdW-DF2's value), and agree on the sign.", "binding_energy": "The 3 functionals span 0.67 eV (19% of rev-vdW-DF2's value), and agree on the sign.", "top_over_the_free_atom": "The 3 functionals span 0.91 eV (52% of rev-vdW-DF2's value), and agree on the sign."}, "rates": {"about": "log₁₀ of the passages a second of an atom at the upper landing, by Arrhenius's law with an assumed, and not calculated, attempt frequency of 10¹³ per second. It leaves out getting away on the far side, and the atom's leaving by easier ways.", "at_100_C": {"rev-vdW-DF2": -11.3, "r²SCAN+rVV10": -22.8, "RPBE": -16.3, "spread_in_decades": 11.5}, "at_400_C": {"rev-vdW-DF2": -0.5, "r²SCAN+rVV10": -6.8, "RPBE": -3.2, "spread_in_decades": 6.4}}, "landing_from_above": {"height_A": 2.05, "nearest_neighbours_A": {"S": [2.34, 2.34], "Nb": [2.72, 2.72]}, "guest_hirshfeld_moment_muB": 3.99, "guest_bader_charge_e": 0.55, "largest_move_of_a_sheet_atom_A": 0.11, "cell_moment_muB": {"rev-vdW-DF2": 4.08, "r²SCAN+rVV10": 5.22, "RPBE": 3.77}, "work_function_of_the_upper_face_eV": 5.76}, "top_of_the_path": {"height_A": -0.02, "nearest_neighbours_A": {"Nb": [2.22, 2.23, 2.85, 2.86], "S": [2.5, 2.5]}, "guest_hirshfeld_moment_muB": 1.89, "guest_bader_charge_e": -0.08, "largest_move_of_a_sheet_atom_A": 0.85, "cell_moment_muB": {"rev-vdW-DF2": 2.07, "r²SCAN+rVV10": 1.39, "RPBE": 2.3}, "work_function_of_the_upper_face_eV": 5.99, "energy_of_bending_the_sheet_alone_eV": 1.54}, "path": {"about": "From above to below, in rev-vdW-DF2, without the finer mesh. Energies count from the landing from above, and the images' include the smearing's entropy.", "steps": [{"minimum_eV": 0.0, "height_A": 2.05, "nearest_neighbours_A": {"S": [2.34, 2.34], "Nb": [2.72, 2.72]}}, {"hop": "climbed", "top_eV": 1.79, "images_height_A": [2.05, 1.64, 1.25, 0.6, -0.02, -0.6, -1.2, -1.75, -2.05], "images_eV": [-0.01, 0.21, 0.61, 1.6, 1.82, 1.61, 0.72, 0.14, -0.01], "images_cell_moment_muB": [4.0, 3.4, 2.8, 2.3, 2.1, 2.6, 3.0, 3.7, 4.0]}, {"minimum_eV": 0.0, "height_A": -2.05, "nearest_neighbours_A": {"S": [2.34, 2.34], "Nb": [2.72, 2.72]}}], "crosses_this_far_from_the_axis_A": 1.0, "higher_paths_tops_eV": [2.08]}, "structures": {"about": "Cartesian positions in Å, from rev-vdW-DF2, of the guest and of 24 of the sheet's atoms about its way.", "cell": [[13.329, 0.0, 0.0], [-6.664, 11.543, 0.0], [0.0, 0.0, 17.0]], "empty": ["Nb -1.64 0.95 0.00", "Nb -3.34 3.89 0.00", "S -1.66 2.81 1.55", "S -1.66 2.81 -1.55", "Nb 1.71 -4.84 0.00", "Nb 0.00 -1.89 0.00", "S 1.60 -2.84 1.55", "S 1.60 -2.84 -1.55", "Nb 1.64 0.94 0.00", "S 3.26 0.03 1.55", "S 3.26 0.03 -1.55", "Nb -0.01 3.82 0.00", "S 1.65 2.81 1.55", "S 1.65 2.81 -1.55", "Nb 3.32 -1.92 0.00", "S -4.99 -2.88 1.56", "S -4.99 -2.88 -1.56", "Nb -5.04 0.94 0.00", "S -3.26 0.03 1.55", "S -3.26 0.03 -1.55", "Nb -1.69 -4.84 0.00", "Nb -3.31 -1.91 0.00", "S -1.61 -2.84 1.55", "S -1.61 -2.84 -1.55"], "landing_from_above": ["Mn -1.07 -0.61 2.04", "Nb -1.62 0.97 -0.10", "Nb -3.33 3.86 -0.02", "S -1.63 2.81 1.53", "S -1.65 2.87 -1.60", "Nb 1.68 -4.81 -0.02", "Nb 0.03 -1.89 -0.10", "S 1.62 -2.82 1.53", "S 1.66 -2.86 -1.60", "Nb 1.58 0.91 0.03", "S 3.25 0.01 1.57", "S 3.24 0.03 -1.53", "Nb 0.01 3.82 0.00", "S 1.63 2.80 1.57", "S 1.65 2.79 -1.54", "Nb 3.32 -1.91 0.00", "S -4.98 -2.87 1.58", "S -4.98 -2.87 -1.54", "Nb -5.04 0.97 0.00", "S -3.27 0.04 1.60", "S -3.29 0.01 -1.56", "Nb -1.68 -4.84 0.00", "Nb -3.32 -1.92 0.02", "S -1.60 -2.85 1.60", "S -1.63 -2.85 -1.56"], "top_of_the_path": ["Mn -0.91 -0.53 -0.02", "Nb -1.96 1.32 -0.70", "Nb -3.41 3.92 -0.16", "S -1.65 2.86 1.22", "S -1.65 3.25 -1.98", "Nb 1.70 -4.91 0.16", "Nb 0.16 -2.34 0.67", "S 1.98 -3.04 1.98", "S 1.65 -2.86 -1.23", "Nb 1.56 0.91 0.00", "S 3.18 0.04 1.62", "S 3.22 -0.05 -1.47", "Nb 0.02 3.95 -0.18", "S 1.56 2.82 1.47", "S 1.63 2.74 -1.62", "Nb 3.43 -1.96 0.18", "S -5.00 -2.89 1.57", "S -5.01 -2.88 -1.57", "Nb -5.00 0.97 -0.10", "S -2.94 0.06 1.31", "S -3.53 -0.10 -1.81", "Nb -1.67 -4.82 0.10", "Nb -3.38 -1.96 0.00", "S -1.85 -3.02 1.81", "S -1.43 -2.60 -1.32"]}, "run_times": ["relaxation with rev-vdW-DF2 in our DFT code (3 atoms): 11 s on 8 vCPUs (AMD EPYC).", "starting structures, relaxed by the learned potential PET-MAD-S 1.6 (46 atoms): 42 s on 4 vCPUs (AMD EPYC).", "rev-vdW-DF2 relaxations in our DFT code, with searches for lower electronic states, 22 runs (46 to 47 atoms): 75 to 485 s each on 16 vCPUs (AMD EPYC, AMD EPYC 9755, Intel Xeon).", "a search for resting places and paths, by the learned potential PET-MAD-S 1.6 (47 atoms): 843 s on 8 vCPUs (Intel Xeon).", "rev-vdW-DF2 climbing elastic band in our DFT code, with a search for lower electronic states at its top, 3 runs (47 atoms): 2,001 to 7,522 s each on 16 vCPUs (AMD EPYC 9755, Intel Xeon).", "single points in our DFT code, with searches for lower electronic states, by rev-vdW-DF2, r²SCAN+rVV10, RPBE, 4 runs (1 to 47 atoms): 50 to 2,351 s each on 16 vCPUs (AMD EPYC, Intel Xeon).", "single points in our DFT code, with searches for lower electronic states, by rev-vdW-DF2 (46 atoms): 206 s on 16 vCPUs (Intel Xeon).", "rev-vdW-DF2 relaxation of the solid metal in our DFT code (2 atoms): 14 s on 8 vCPUs (AMD EPYC)."]}